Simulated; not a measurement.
{"property": "how strain changes a point defect's energies", "host": "L1₂ Al3Sc", "formula": "Al3Sc", "defect": "Mo on a site of Sc", "symbol": "Mo_Sc", "method": "Plane-wave PAW DFT, in a supercell of 108 sites with 6×6×6 k-points, Methfessel–Paxton smearing of 0.2 eV and the defect's own symmetry, at 0 K and without vibrations, dispersion or spin–orbit coupling. It started on that site and was rattled and relaxed, and no other site was searched. PBEsol relaxed the atoms to 0.005 eV/Å without strain, and to 0.01 at each strain of the series. r²SCAN and RPBE each moved the atoms again, without strain. Each method has its own lattice and elastic constants, and its cutoff's middle is 390 eV in PBEsol, 450 eV in r²SCAN and 390 eV in RPBE. Each relaxed cell was searched for lower electronic states of that symmetry. A strained one starts from the unstrained structure and magnetic order, so another form may come lower under strain. Dipoles come from the stress less the perfect supercell's, averaged over the defect's own symmetry.", "known_error": "On about 4×4×4 k-points the main method (PBEsol, or RPBE in Fe, Co and Ni) missed 63 measured volumes of solutes and vacancies in elemental metals by just over 25% of their mean size on average, with every clear sign right, which narrowly fails a mark that was set beforehand. It was worst in iron and for both vacancies that were checked, whose contractions came out about twice the measured ones. No compound was checked. The series' departures from straight lines depend on the k-mesh, and are unsure.", "definitions": "Strain and stress are positive in tension. The conventional cell's a lies along x and its b in the plane of x and y, and tensors are listed as xx, yy, zz, yz, xz and xy. The elastic dipole is minus the formation energy's slope in the strain, with the atoms' chemical potentials fixed. The relaxation volume is that energy's slope in the pressure, where 1 Å³ is 6.24 meV/GPa. It's the crystal's change of volume at a fixed number of sites. An atom's listed neighbours are only its nearest, and may leave out bonds that are over about a tenth longer. Under biaxial strain the crystal is a film on the named plane with a free face, and under uniaxial stress a bar along the named direction with free sides, both by linear elasticity.", "notes": [], "host_crystal": {"space_group": "Pm-3m", "a_b_c_Å": {"PBEsol": [4.071, 4.071, 4.071], "r²SCAN": [4.086, 4.086, 4.086], "RPBE": [4.138, 4.138, 4.138]}, "volume_per_atom_Å3": {"PBEsol": 16.87, "r²SCAN": 17.06, "RPBE": 17.71}, "bulk_modulus_GPa": {"PBEsol": 92, "r²SCAN": 94, "RPBE": 83}, "elastic_constants_in_PBEsol_GPa": {"C11": 192, "C12": 42, "C44": 78}}, "structure_in_PBEsol": {"point_group_within_0.04_Å": "m-3m", "in_words": "One Mo has 12 Al at 2.83 Å, and lies on a site of Sc, which in the perfect crystal has 12 neighbours at a mean 2.88 Å.", "nearest_atoms_Å": ["Mo 0.00 0.00 0.00", "Al 0.00 2.00 2.00", "Al 2.00 0.00 2.00", "Al 2.00 2.00 0.00", "Al 0.00 -2.00 -2.00", "Al -2.00 -2.00 0.00", "Al 0.00 2.00 -2.00", "Al 2.00 0.00 -2.00", "Al -2.00 0.00 2.00", "Al -2.00 2.00 0.00", "Al -2.00 0.00 -2.00", "Al 0.00 -2.00 2.00", "Al 2.00 -2.00 0.00"]}, "Bader_charges_and_volumes_in_PBEsol": "Mo -1.20 e and 23.6 Å³; the perfect host's Al -0.36 e and 18.4 Å³; the perfect host's Sc +1.09 e and 12.2 Å³", "elastic_dipole_eV": {"PBEsol": [-5.7, -5.7, -5.7, 0.0, 0.0, 0.0], "r²SCAN": [-6.3, -6.3, -6.3, 0.0, 0.0, 0.0], "RPBE": [-5.5, -5.5, -5.5, 0.0, 0.0, 0.0]}, "relaxation_volume_Å3": {"PBEsol": -9.9, "r²SCAN": -10.8, "RPBE": -10.6}, "slopes_of_the_formation_energy": {"meV_per_%_of_biaxial_strain": {"(0 0 1)": {"PBEsol": 89, "r²SCAN": 100, "RPBE": 86}}, "meV_per_%_of_strain_under_uniaxial_stress": {"[1 0 0]": {"PBEsol": 36, "r²SCAN": 42, "RPBE": 35}}}, "agreement_of_the_methods": "Each of the defect's volumes and slopes has 3 methods. Of the 3 that aren't close to zero, they agree on every sign, and their range is a median 14% of the largest size.", "series_in_PBEsol": {"hydrostatic_pressure": {"volume_change_%": [-1.5, 0.0, 1.5], "pressure_GPa": [1.42, 0.0, -1.33], "defect": {"change_in_formation_energy_meV": [-86, 0, 84], "mean_distance_from_Mo_to_its_12_nearest_Al_Å": [2.823, 2.835, 2.847]}}, "biaxial_strain_on_(0 0 1)": {"strain_%": [-2.0, -1.0, 0.0, 1.0, 2.0], "stress_GPa": [-4.75, -2.26, 0.0, 2.05, 3.88], "volume_change_per_unit_strain": 1.56, "defect": {"change_in_formation_energy_meV": [-203, -95, 0, 82, 152], "mean_distance_from_Mo_to_its_12_nearest_Al_Å": [2.81, 2.823, 2.835, 2.847, 2.859]}}, "uniaxial_stress_along_[1 0 0]": {"strain_%": [-1.0, 0.0, 1.0], "stress_GPa": [-1.79, 0.0, 1.74], "volume_change_per_unit_strain": 0.64, "defect": {"change_in_formation_energy_meV": [-40, 0, 32], "mean_distance_from_Mo_to_its_12_nearest_Al_Å": [2.83, 2.835, 2.84]}}}, "run_times": ["PBEsol relaxation, in the DFT code (108 atoms): 23 s on 32 vCPUs (Intel Xeon).", "PBEsol relaxation and search for lower states of the perfect supercell, in the DFT code (108 atoms): 32 s on 32 vCPUs (AMD EPYC).", "PBEsol relaxation and search for lower states, in the DFT code (108 atoms): 111 s on 32 vCPUs (Intel Xeon).", "PBEsol relaxations and searches for lower states under strain of the perfect supercell, in the DFT code, 3 runs (108 atoms): 64 to 221 s each on 32 vCPUs (AMD EPYC).", "PBEsol relaxations and searches for lower states under strain, in the DFT code, 3 runs (108 atoms): 197 to 812 s each on 32 vCPUs (AMD EPYC, Intel Xeon).", "r²SCAN relaxation and search for lower states of the perfect supercell, in the DFT code (108 atoms): 53 s on 32 vCPUs (AMD EPYC).", "r²SCAN relaxation and search for lower states, in the DFT code (108 atoms): 186 s on 32 vCPUs (AMD EPYC).", "RPBE relaxation and search for lower states of the perfect supercell, in the DFT code (108 atoms): 46 s on 32 vCPUs (AMD EPYC).", "RPBE relaxation and search for lower states, in the DFT code (108 atoms): 111 s on 32 vCPUs (Intel Xeon)."]}